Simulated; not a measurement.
{"formula": "SrCaZnSbAs", "space_group": "Cmc2_1", "property": "lattice thermal conductivity", "of": {"temperature_K": 300}, "method": {"name": "the phonons' Boltzmann equation with three-phonon, four-phonon and isotope scattering, and wave-like tunnelling between branches, on forces from r²SCAN+rVV10", "program": "The DFT code, phono3py 4.13 and FourPhonon 1.3, with our own scripts for the force constants", "known_error": "In our test of r²SCAN near 300 K on 44 crystals that are bonded in three dimensions, it lay typically 13% above single crystals' measured values and 50% above polycrystals', and one in ten was off by a factor of 2."}, "notes": ["The crystal is taken as perfectly ordered, and any mixing of its elements on one kind of site, as in a solid solution, would usually lower the conductivity, and greatly if their masses differ widely.", "The conductivity is a mean over directions, for the perfect lattice as it is at 0 K, whether or not that survives to this temperature.", "The force constants were fitted to the forces in 142 randomly displaced supercells, with Born charges found by perturbation theory with r²SCAN.", "The strongest bonds set the cubic forces' share, which says little of a loosely held atom.", "The carriers' medians are weighted by the heat that each mode carries, and that of the free path needn't be the product of the other two. These medians follow whichever modes still carry the heat, so more scattering can raise them.", "Branches are counted from the lowest at each wavevector.", "The phonons' mesh has 810 wavevectors, and a listed mode's share of the heat is that of all its equivalent wavevectors together. The modes nearest Γ also stand for the longer waves that the mesh misses, so their shares, and those of the lowest frequencies, depend on the mesh.", "Tunnelling between branches is in the conductivity, and is left out of the shares of the heat and of the medians.", "Wavevectors q are in the reciprocal axes of the conventional cell. After ≡ comes the shortest equivalent one.", "The values leave out spin–orbit coupling.", "The remaining notes are on the crystal's structure and ground state.", "Without spin–orbit coupling, a narrow gap in r²SCAN+rVV10 of a compound of Sb, Te, Hg or Tl can be too wide as well as too narrow."], "values": {"conductivity_W_per_m_K": 2.4, "conductivity_by_axis_W_per_m_K": {"a": 3.3, "b": 1.8, "c": 2.1}, "isotopically_pure_conductivity_W_per_m_K": 2.4, "conductivity_in_100_nm_grains_W_per_m_K": 1.8, "conductivity_by_axis_within_one_100_nm_grain_W_per_m_K": {"a": 2.5, "b": 1.4, "c": 1.6}, "frequency_below_which_heat_is_carried_in_100_nm_grains_cm-1": {"50%": 58, "90%": 122}, "percent_of_heat_by_the_lowest_three_branches_in_100_nm_grains": 57, "lattice_thermal_diffusivity_mm2_per_s": 1.7, "isochoric_heat_capacity_MJ_per_m3_K": 1.46, "heat_carriers": {"median_free_path_nm": 17, "median_speed_km_per_s": 1.9, "median_lifetime_ps": 9.2, "percent_of_heat_capacity_that_carries_half_the_heat": 1.9}, "frequency_below_which_heat_is_carried_cm-1": {"50%": 47, "90%": 112}, "percent_of_heat_by_frequency_cm-1": {"0 to 20": 14, "20 to 40": 26, "40 to 60": 22, "60 to 80": 15, "80 to 100": 9, "100 to 120": 5, "120 to 140": 3, "140 to 160": 1, "over 160": 4}, "percent_of_heat_by_branch": {"1": 21, "2": 21, "3": 24, "4": 6, "5": 4, "6": 4, "7 to 30": 20}, "modes_that_carry_the_most_heat": [{"branch": 3, "at": "q = (1/15, 0, 0)", "equivalent_wavevectors": 2, "frequency_cm-1": 23, "speed_km_per_s": 4.5, "lifetime_ps": 55, "percent_of_heat": 2.9}, {"branch": 3, "at": "q = (0, 0, 1/9)", "equivalent_wavevectors": 2, "frequency_cm-1": 18, "speed_km_per_s": 3.5, "lifetime_ps": 87, "percent_of_heat": 2.8}, {"branch": 3, "at": "q = (1/15, 0, 1/9)", "equivalent_wavevectors": 4, "frequency_cm-1": 31, "speed_km_per_s": 4.3, "lifetime_ps": 26, "percent_of_heat": 2.3}, {"branch": 3, "at": "q = (1/15, 1/3, 1/9)", "equivalent_wavevectors": 8, "frequency_cm-1": 41, "speed_km_per_s": 4.1, "lifetime_ps": 12, "percent_of_heat": 1.9}, {"branch": 3, "at": "q = (0, 1/3, 1/9)", "equivalent_wavevectors": 4, "frequency_cm-1": 31, "speed_km_per_s": 3.4, "lifetime_ps": 23, "percent_of_heat": 1.6}, {"branch": 3, "at": "q = (0, 1/3, 0)", "equivalent_wavevectors": 2, "frequency_cm-1": 26, "speed_km_per_s": 3.7, "lifetime_ps": 27, "percent_of_heat": 1.5}, {"branch": 2, "at": "q = (1/15, 1/3, 1/9)", "equivalent_wavevectors": 8, "frequency_cm-1": 23, "speed_km_per_s": 2.3, "lifetime_ps": 28, "percent_of_heat": 1.4}, {"branch": 1, "at": "q = (1/15, 0, 1/9)", "equivalent_wavevectors": 4, "frequency_cm-1": 16, "speed_km_per_s": 2.1, "lifetime_ps": 67, "percent_of_heat": 1.4}], "heat_capacity_weighted_anharmonic_linewidth_percent_of_frequency": 1.4, "cubic_forces_at_classical_thermal_displacements_percent_of_harmonic": 20, "four_phonon_percent_of_heat_carrying_phonons_scattering": 6, "tunnelling_percent_of_conductivity": 6}, "structure": {"cell": {"a": 4.392, "b": 16.537, "c": 7.512}, "sites": [["Sr", "4a", 0, 0.2175, 0], ["Ca", "4a", 0, 0.0285, 0.3551], ["Zn", "4a", 0, 0.4101, 0.1962], ["Sb", "4a", 0, 0.4305, 0.5681], ["As", "4a", 0, 0.1596, 0.609]], "relaxed_in": "r²SCAN+rVV10", "starting_structure": "a calculated one from the Open Quantum Materials Database"}, "ground_state": {"method": "r²SCAN+rVV10", "program": "dft", "energy_above_hull_meV_per_atom": 21, "magnetic_order": "none"}, "notes_on_the_results": {"notes": ["The conductivity would be 7% higher without four-phonon scattering, and 1% lower in the relaxation-time approximation.", "Our own correction for the longest sound waves, which phono3py's mesh samples poorly, gives 9% of the conductivity.", "The grains' walls are taken to scatter every phonon. The conductivity in grains includes 0.15 W/(m K) of tunnelling, which was calculated again with the walls' scattering added to the modes' widths. The values by axis within one grain include tunnelling.", "Tunnelling isn't calculated again for the mean values without four-phonon scattering and with one isotope of each element, but is held at 0.15 W/(m K).", "By the fitted force constants, the lowest optical mode at Γ is 53 cm⁻¹, with 40% of its kinetic energy on Sr, 36% on Sb and 13% on As; and the lowest mode of the waves that double the cell, at the zone-boundary point q = (1, 0, 0) ≡ (0, 1, 0), is 33 cm⁻¹, moving the atoms mostly along c, with 49% of its kinetic energy on Sb, 22% on Zn, 13% on Ca and 11% on As. Under 40 cm⁻¹ the fit can be off by tens of cm⁻¹, and can hide a weak instability. A mode can be low because its atoms are heavy, so these shares needn't show which atom is held most loosely.", "A separate calculation of its harmonic spectrum, by frozen waves, found no imaginary mode at its own wavevectors."]}, "run_times": {"this_property": ["Drawing of randomly displaced supercells: 2 s on 4 vCPUs (AMD EPYC).", "r²SCAN+rVV10 single point, 146 runs: from 5 s (30 atoms, 2×2×2 k-mesh) to 72 s (50 atoms, 18 k-points) on 16 vCPUs, summing to 39 min.", "r²SCAN DFPT permittivity and Born charges with their ground state (10 atoms, 160 k-points, further k-points of its own for the field's response): 66 s on 16 vCPUs (AMD EPYC).", "phono3py and FourPhonon, phonon Boltzmann transport with three-phonon scattering and randomly sampled four-phonon processes, after a fit of force constants to given forces (10 atoms, 810 three-phonon q-points): 3.4 min on 16 vCPUs (AMD EPYC).", "Together these used 12 vCPU-hours."]}}